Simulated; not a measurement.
{"formula": "Rb2DyBiSe4", "space_group": "P2/m", "property": "band gap", "method": {"name": "HSE06, without phonons or spin–orbit coupling", "program": "our DFT code", "known_error": "In our tests on 56 compounds of Tl, Pb or Bi, HSE06 without spin–orbit coupling missed the measured gap by 0.5 eV on average, and was usually too wide."}, "notes": ["Spin–orbit coupling, which is left out, may narrow this gap.", "In our tests on 266 insulators with bismuth, it took 0.45 eV off the gap in the median, and up to 1.7.", "Real 4f levels can lie within the gap, and absorb light below it.", "The gap with spin–orbit coupling isn't calculated, since our PAW files with 4f electrons in the core are only scalar-relativistic.", "Coordinates of k are in the reciprocal axes of the conventional cell.", "The remaining notes are on the crystal's structure and ground state.", "Dy is calculated as trivalent, with its 4f electrons held in the core, so their moment and levels are left out. Its PAW file is pslibrary's, regenerated with an added f projector that was set by agreement with VASP."], "structure": {"cell": {"a": 7.38, "b": 4.232, "c": 8.259, "beta": 107.07}, "sites": [["Rb", "1a", 0, 0, 0], ["Rb", "1e", 0.5, 0.5, 0], ["Dy", "1f", 0, 0.5, 0.5], ["Bi", "1g", 0.5, 0, 0.5], ["Se", "2m", 0.2262, 0, 0.6987], ["Se", "2n", 0.2585, 0.5, 0.2975]], "relaxed_in": "r²SCAN+rVV10", "starting_structure": "a calculated one from the Alexandria database"}, "values": {"band_gap_eV": 2.43, "gap_type": "indirect", "valence_top_at": "zone-boundary point k = (0, 0.5, 0.5)", "conduction_bottom_at": "zone-boundary point k = (0, 0, 0.5)", "least_direct_gap_eV": 2.57, "least_direct_gap_at": "zone-boundary point k = (0.5, 0, 0)", "band_gap_with_spin_orbit_eV": null}, "ground_state": {"method": "r²SCAN+rVV10", "program": "our DFT code", "energy_above_hull_meV_per_atom": 0, "band_gap_eV": 2.15, "magnetic_order_without_4f_moments": "none"}, "run_times": {"this_property": ["Our DFT code, HSE06 single point with band energies (8 atoms, 48 k-points, bands at 6 k-points): 2.3 min on 16 vCPUs (Intel Xeon)."]}}